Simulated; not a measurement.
{"material": "amorphous Si₄₆Ge₃₂Al₂₂ oxide", "family": "silicate glasses and oxynitrides", "design": {"base": "Si", "second": "Al", "second_percent": 22, "third": "Ge", "third_percent": 32, "fourth": null, "fourth_percent": 0, "nitrogen": 0}, "nominal_atomic_percent": {"Al": 7.61, "Ge": 11.07, "O": 65.4, "Si": 15.92}, "method": "One cell of this glass, which learned potentials quenched from the melt and DFT then relaxed. One cell's values scatter about the glass's. Springs kept the hot anions from pairing. So fast a quench leaves more disorder than a real glass has, and the composition may really crystallise or unmix. VASP then calculated the cells in r²SCAN+rVV10 at one k-point, without spin. A cell counts as relaxed if no force is over 0.15 eV/Å. A learned potential proposes how the ions follow a strain or a field, and directions in which it slides are pinned. That can leave one cell's modulus a fifth too high. The moduli are Voigt's averages, an upper bound. Neighbours are counted within 1.32 times the cation's usual distance to its three nearest anions, and their means are over the cations. The mean bond length averages each kind of bond's median. The formation energy is from the elements' crystals and molecules, whose runs had their own cutoff and k-meshes, with no correction. The electrons' responses are plain r²SCAN's. The spectrum is of independent electrons on a finer mesh, with the empty bands raised by HSE06's shift. Tauc's line is fitted where α is 30,000 to 200,000 per cm, and no gap is given where it ends well below the cells' lowest transitions. The index is at 633 nm, from ε∞ in a finite field, with that spectrum's dispersion.", "check_against_measurements": {"summary": "Against measurements on dense films and bulk glasses of oxides and oxynitrides, this method's mean error, and its root-mean-square error in a change, were: density 1% low and 5% (45 cases); Young's modulus 18% low and 21% (29 cases); index 1% high and 3% (34 cases); dielectric constant κ 3% low and 37% (76 cases); Tauc gap 13% low and 23% (31 cases, and 1 with no value). Over amorphous materials of all sorts, they were 1% high and 2% for 50 bond lengths, and 1% high and 13% for 53 coordination numbers. No formation energy or thermal conductivity was compared.", "properties": {"density": {"bar": "met", "least_change_taken_as_resolved": "12%"}, "Young's modulus": {"bar": "missed, with an error in a change of 21% (23% among films), against a bar of 11% and 64% for predicting no change", "least_change_taken_as_resolved": "26%"}, "refractive index": {"bar": "missed, with an error in a change of 4.1% among films, against a bar of 3.5% and 19% for predicting no change", "least_change_taken_as_resolved": "7%"}, "dielectric constant κ": {"bar": "missed, with an error in a change of 37% (45% among films), against a bar of 15% and 90% for predicting no change", "least_change_taken_as_resolved": "45%"}, "Tauc gap": {"bar": "missed, with an error in a change of 23%, against a bar of 9% and 39% for predicting no change", "least_change_taken_as_resolved": "26%"}, "mean bond length": {"bar": "missed, with an error in a change of 2.7% among films, against a bar of 2% and 22% for predicting no change", "least_change_taken_as_resolved": "4%"}, "mean coordination number": {"bar": "missed, with an error in a change of 13% (15% among films), against a bar of 10% and 69% for predicting no change", "least_change_taken_as_resolved": "17%"}}}, "atoms_in_the_cell": {"Al": 8, "Ge": 11, "O": 66, "Si": 16}, "density_g_per_cm3": 2.826, "youngs_modulus_gpa": 70.283, "mean_coordination": 4.029, "mean_bond_length_angstrom": 1.69, "formation_energy_ev_per_atom": -2.577, "static_dielectric_constant": 4.926, "refractive_index": 1.545, "tauc_gap_ev": 5.577, "bulk_modulus_gpa": 46.288, "shear_modulus_gpa": 28.182, "electronic_dielectric_constant": 2.354, "hse06_gap_between_levels_at_gamma_ev": 5.46, "failures": [], "structure_from_the_learned_potential": {"cubic_cell_side_angstrom": 11.429, "positions_angstrom": {"Al": [[3.562, 7.119, 2.659], [0.982, 3.015, 7.474], [6.486, 3.128, 1.282], [2.514, 5.689, 0.54], [8.187, 5.46, 7.847], [2.698, 0.642, 6.528], [4.198, 7.638, 7.145], [7.914, 10.843, 9.629]], "Ge": [[1.076, 8.973, 2.166], [10.837, 9.964, 8.019], [7.849, 5.971, 0.585], [10.946, 6.431, 1.342], [1.474, 3.343, 10.239], [0.582, 1.875, 4.464], [10.427, 11.427, 2.628], [7.181, 1.479, 6.188], [3.995, 4.078, 3.149], [6.008, 6.48, 9.642], [4.811, 2.416, 7.746]], "O": [[0.261, 4.424, 9.523], [1.944, 4.342, 6.915], [3.52, 10.0, 8.913], [2.042, 7.865, 3.109], [4.032, 2.382, 2.847], [3.151, 4.554, 4.566], [1.042, 2.593, 0.305], [6.307, 10.243, 9.184], [10.744, 0.826, 1.107], [4.645, 9.364, 11.061], [1.935, 10.572, 6.851], [0.805, 9.456, 8.903], [3.27, 7.277, 0.686], [10.318, 8.977, 6.668], [7.692, 9.22, 6.214], [7.272, 6.514, 2.171], [0.828, 5.699, 0.5], [4.955, 5.548, 10.696], [0.22, 3.57, 4.242], [10.508, 2.73, 8.07], [8.493, 4.409, 6.51], [6.311, 10.604, 1.757], [9.544, 6.211, 0.365], [10.464, 3.343, 1.855], [6.512, 2.072, 7.683], [6.349, 11.417, 5.875], [7.039, 2.73, 4.972], [4.073, 6.043, 6.57], [10.782, 5.715, 2.935], [5.014, 3.078, 0.345], [6.503, 5.541, 8.324], [4.022, 11.206, 2.851], [10.546, 1.031, 4.054], [1.722, 2.315, 8.905], [1.196, 1.778, 6.149], [7.022, 5.424, 4.638], [4.417, 8.815, 2.137], [8.762, 10.991, 2.476], [8.912, 1.297, 6.404], [4.448, 3.467, 6.423], [8.628, 0.881, 8.986], [9.041, 4.732, 9.184], [2.572, 8.055, 7.513], [0.235, 10.244, 2.994], [3.788, 1.063, 7.787], [5.094, 8.991, 6.507], [10.063, 2.743, 10.735], [7.504, 4.297, 0.508], [8.605, 7.129, 7.613], [4.961, 6.623, 3.545], [2.851, 4.354, 10.808], [4.58, 3.37, 9.166], [5.053, 7.849, 8.921], [2.177, 9.653, 0.912], [7.261, 1.618, 1.544], [5.911, 9.594, 4.148], [1.759, 1.261, 3.332], [9.046, 3.984, 3.92], [3.626, 0.925, 5.114], [5.758, 4.309, 2.678], [7.172, 7.071, 10.799], [10.906, 0.244, 7.798], [11.17, 8.15, 1.407], [3.222, 5.277, 2.093], [8.06, 11.021, 11.324], [9.045, 9.64, 8.638]], "Si": [[6.31, 5.824, 3.263], [3.576, 8.886, 0.696], [2.229, 9.515, 8.019], [10.485, 4.154, 3.252], [10.203, 3.732, 9.453], [6.238, 9.797, 5.734], [3.371, 1.071, 3.568], [10.887, 2.359, 0.659], [5.228, 10.122, 2.804], [7.628, 0.051, 1.363], [7.914, 4.123, 5.066], [4.94, 9.48, 9.461], [4.514, 3.991, 10.593], [9.645, 1.266, 7.84], [3.37, 4.658, 6.203], [8.797, 8.629, 7.219]]}}, "structure_relaxed_by_dft": {"cubic_cell_side_angstrom": 11.398, "positions_angstrom": {"Al": [[3.558, 7.097, 2.643], [0.963, 3.02, 7.462], [6.483, 3.125, 1.275], [2.512, 5.673, 0.523], [8.16, 5.438, 7.824], [2.659, 0.629, 6.53], [4.189, 7.612, 7.135], [7.896, 10.808, 9.599]], "Ge": [[1.08, 8.958, 2.173], [10.814, 9.938, 8.002], [7.84, 5.966, 0.576], [10.926, 6.426, 1.329], [1.475, 3.318, 10.213], [0.58, 1.891, 4.458], [10.397, 11.394, 2.643], [7.159, 1.477, 6.161], [4.005, 4.07, 3.139], [5.993, 6.463, 9.615], [4.789, 2.396, 7.723]], "O": [[0.27, 4.408, 9.484], [1.928, 4.34, 6.897], [3.5, 9.976, 8.888], [2.045, 7.844, 3.11], [4.061, 2.367, 2.868], [3.134, 4.549, 4.543], [1.057, 2.572, 0.314], [6.293, 10.223, 9.138], [10.715, 0.814, 1.117], [4.641, 9.342, 11.024], [1.894, 10.524, 6.838], [0.794, 9.419, 8.91], [3.248, 7.262, 0.67], [10.297, 8.955, 6.643], [7.666, 9.201, 6.193], [7.277, 6.51, 2.168], [0.829, 5.655, 0.506], [4.937, 5.539, 10.677], [0.215, 3.588, 4.261], [10.473, 2.729, 8.047], [8.477, 4.374, 6.5], [6.286, 10.588, 1.75], [9.533, 6.197, 0.338], [10.461, 3.341, 1.862], [6.497, 2.065, 7.664], [6.318, 11.393, 5.838], [7.008, 2.726, 4.944], [4.074, 6.021, 6.552], [10.746, 5.729, 2.932], [5.0, 3.065, 0.357], [6.475, 5.514, 8.296], [3.993, 11.161, 2.848], [10.51, 1.041, 4.062], [1.723, 2.295, 8.871], [1.178, 1.773, 6.15], [7.01, 5.427, 4.643], [4.408, 8.783, 2.12], [8.731, 10.948, 2.488], [8.891, 1.287, 6.377], [4.419, 3.439, 6.392], [8.6, 0.882, 8.965], [9.008, 4.726, 9.169], [2.56, 8.011, 7.514], [0.249, 10.226, 3.026], [3.775, 1.034, 7.777], [5.064, 8.975, 6.494], [10.049, 2.736, 10.716], [7.478, 4.295, 0.476], [8.571, 7.106, 7.587], [4.95, 6.602, 3.532], [2.848, 4.333, 10.773], [4.574, 3.366, 9.137], [5.034, 7.829, 8.89], [2.17, 9.646, 0.908], [7.271, 1.62, 1.531], [5.892, 9.549, 4.13], [1.749, 1.302, 3.301], [9.013, 3.979, 3.895], [3.575, 0.894, 5.109], [5.769, 4.301, 2.666], [7.155, 7.075, 10.762], [10.883, 0.248, 7.781], [11.153, 8.148, 1.379], [3.235, 5.26, 2.069], [8.05, 10.966, 11.294], [9.018, 9.616, 8.613]], "Si": [[6.31, 5.82, 3.257], [3.562, 8.869, 0.681], [2.207, 9.474, 8.012], [10.462, 4.167, 3.252], [10.173, 3.729, 9.437], [6.213, 9.772, 5.713], [3.353, 1.065, 3.559], [10.873, 2.348, 0.673], [5.208, 10.089, 2.792], [7.616, 0.045, 1.359], [7.893, 4.114, 5.051], [4.926, 9.463, 9.426], [4.507, 3.976, 10.569], [9.62, 1.265, 7.818], [3.352, 4.647, 6.181], [8.774, 8.607, 7.193]]}}, "run_times": ["melt and quench on the learned potential PET-MAD-S 1.6 (with VASP's single points, to correct its pressure), 6 runs (96 to 101 atoms): 6,565 to 11,265 s each on 4 vCPUs (AMD EPYC).", "r²SCAN+rVV10 relaxation in VASP, 6 runs (96 to 101 atoms): 393 to 718 s each on 16 vCPUs (AMD EPYC, Intel Xeon).", "r²SCAN response to a field in VASP, 4 runs (96 to 101 atoms): 1,812 to 2,351 s each on 16 vCPUs (AMD EPYC).", "r²SCAN+rVV10 force constants in VASP, 4 runs (96 to 101 atoms): 1,128 to 1,766 s each on 16 vCPUs (AMD EPYC, Intel Xeon).", "r²SCAN+rVV10 elastic constants in VASP, 6 runs (96 to 101 atoms): 1,238 to 2,259 s each on 16 vCPUs (AMD EPYC, Intel Xeon).", "HSE06 levels in VASP, 4 runs (96 to 101 atoms): 144 to 275 s each on 16 vCPUs (AMD EPYC).", "r²SCAN optical spectrum in VASP, 4 runs (96 to 101 atoms): 560 to 1,076 s each on 16 vCPUs (AMD EPYC, Intel Xeon).", "r²SCAN response to a field in VASP (again, by damped steps, as the Born charges had missed their sum rule), 3 runs (96 to 101 atoms): 2,351 to 4,087 s each on 16 vCPUs (AMD EPYC)."]}